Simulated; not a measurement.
{"formula": "Sc3Zn2Al4", "space_group": "C2/m", "property": "electric field gradients and quadrupole couplings", "method": {"name": "r²SCAN", "program": "dft", "known_error": "In our tests on 74 crystals, 83 quadrupole couplings of various elements lay typically 10% from the measured ones, and within 25% four times in five, though small ones can be far off."}, "notes": ["The gradients are for atoms at rest. Vzz is the tensor's principal value of largest size. A coupling is the size of eQVzz/h, for the isotope's tabulated quadrupole moment Q (Stone, IAEA, INDC(NDS)-0833, 2021). A site's number counts its element's sites in the structure's order."], "caution": "Some of these results are doubtful; see the notes after them.", "structure": {"cell": {"a": 9.961, "b": 4.389, "c": 8.256, "beta": 116.92}, "sites": [["Sc", "2a", 0, 0, 0], ["Sc", "4i", 0.3338, 0, 0.334], ["Zn", "4i", 0.3886, 0, 0.7205], ["Al", "4i", 0.0527, 0, 0.3827], ["Al", "4i", 0.2746, 0, 0.9365]], "relaxed_in": "r²SCAN", "starting_structure": "a calculated one from the Alexandria database"}, "values": {"sites": {"Sc1": {"Vzz_1e21_V_per_m2": -3.32, "asymmetry": 0.03, "isotope": "45Sc", "quadrupole_coupling_size_MHz": 17.7, "highest_NQR_line_MHz": 3.78}, "Sc2": {"Vzz_1e21_V_per_m2": -3.31, "asymmetry": 0.03, "isotope": "45Sc", "quadrupole_coupling_size_MHz": 17.6, "highest_NQR_line_MHz": 3.77}, "Zn": {"Vzz_1e21_V_per_m2": 4.35, "asymmetry": 0.12, "isotope": "67Zn", "quadrupole_coupling_size_MHz": 12.8, "highest_NQR_line_MHz": 3.84}, "Al1": {"Vzz_1e21_V_per_m2": 2.35, "asymmetry": 0.09, "Vzz_axis": "at 89° to its shortest bond (to Zn)", "isotope": "27Al", "quadrupole_coupling_size_MHz": 8.34, "highest_NQR_line_MHz": 2.5}, "Al2": {"Vzz_1e21_V_per_m2": 2.2, "asymmetry": 0.13, "Vzz_axis": "at 90° to its shortest bond (to Zn)", "isotope": "27Al", "quadrupole_coupling_size_MHz": 7.79, "highest_NQR_line_MHz": 2.33}}}, "ground_state": {"method": "r²SCAN", "program": "dft", "energy_above_hull_meV_per_atom": 12, "magnetic_order": "none"}, "notes_on_the_results": {"notes": ["By Löwdin's projections, Al1's p orbital along the axis of Vzz holds 0.87 electrons, and the two across it 0.99 each on average; Al2's p orbital along the axis of Vzz holds 0.86 electrons, and the two across it 0.91 each on average. These counts move charge from anions to cations, so they compare only between sites with like neighbours, and to about 0.03 electron. In our tests an imbalance of under 0.2 electron followed the gradient poorly.", "At Sc1, Sc2 and Zn, a coarser mesh of k-points may change the gradient by up to a quarter, or by 0.04 × 10²¹ V/m² where it is small."]}, "run_times": {"this_property": ["r²SCAN single point with electric field gradients, 2 runs (9 atoms): 13 s (1,344 k-points) and 24 s (2,673 k-points) on 16 vCPUs (AMD EPYC).", "r²SCAN single point (9 atoms, 576 k-points): 11 s on 16 vCPUs (AMD EPYC).", "Together these used 13 vCPU-minutes."]}}